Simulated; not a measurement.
{"formula": "Mg17Al11Sn", "space_group": "Cm", "property": "relaxed structure and formation energy", "method": {"name": "r²SCAN", "program": "dft", "known_error": "On alloys and other crystals with few anions or none in our tests, it missed measured formation enthalpies by 0.05 eV per atom and volumes by 1.5% on average. Its competing phases and elements may have used any of our builds. Put on one zero, their energies agreed within 0.13 meV per atom in nine of ten, but about one magnetic run in fifty ended in another state."}, "notes": ["A learned potential took the relaxation's first steps, and DFT finished it. No distortion of lower symmetry was looked for, except any that an order of spins or orbitals brings, so the crystal may be unstable against one.", "The values with spin–orbit coupling rest on a further run, with no atom moved. All the others leave it out.", "The hull is built from a list of measured and predicted phases of these elements, in the same method. Most of those were relaxed by a learned potential and then loosely by DFT, which in a few left the potential's cell as it was.", "The states at the Fermi level are averaged over about 0.1 eV.", "A label such as Mg1 counts that element's sites, in the structure's order.", "The formation energy is relative to hcp Mg, fcc Al and grey Sn.", "Our list of phases has no other structure of this formula, so none was compared.", "The relaxed crystal is itself among the listed phases, one from the Materials Project.", "r²SCAN puts grey tin, the reference for Sn, about 0.1 eV per atom too far below white tin, the metal (against the real difference in Mehl et al., arXiv:2010.07168). So a metal's formation energy can be about 0.1 eV too high for each Sn atom, as our fit to measured intermetallics also finds, with a wide scatter. That changes its energy above the hull only where elemental Sn is a competing phase."], "values": {"formation_energy_eV_per_atom": -0.015, "energy_above_hull_meV_per_atom": 28, "cohesive_energy_eV_per_atom": 2.49, "band_gap_eV": 0.0, "states_at_fermi_level_per_eV_per_atom": 0.31, "unenhanced_sommerfeld_coefficient_mJ_per_K2_per_mol_of_atoms": 0.74, "density_g_per_cm3": 2.37, "volume_Å3_per_atom": 20.06, "magnetic_order": "none", "formation_energy_with_spin_orbit_eV_per_atom": -0.015, "band_gap_with_spin_orbit_eV": 0.0, "states_at_fermi_level_with_spin_orbit_per_eV_per_atom": 0.31, "dimensions_of_bonding": 3, "is_polar": true, "nearest_neighbours_Å": {"Al–Al": 2.67, "Al–Sn": 2.8, "Mg–Al": 2.85, "Mg–Mg": 3.0}, "neighbours": {"Mg1": "7 Mg (4 at 3.00 to 3.11 and 3 at 3.51 to 3.57 Å) and 7 Al at 3.03 to 3.43 Å", "Mg2": "4 Mg (1 at 3.08, 1 at 3.11 and 2 at 3.18 Å), 11 Al at 3.18 to 3.29 Å and 1 Sn at 3.31 Å", "Mg3 and Mg11": "1 Sn at 2.93 to 3.03 Å, 4 Al at 2.89 to 3.12 Å and 8 Mg (7 at 3.00 to 3.23 and 1 at 3.64 Å)", "Mg4": "7 Mg (4 at 3.04 to 3.08 and 3 at 3.52 to 3.64 Å), 6 Al (4 at 3.07 and 2 at 3.09 Å) and 1 Sn at 3.63 Å [2 more Al at 3.61 Å]", "Mg5, Mg6 and Mg10": "5 Al at 2.85 to 3.21 Å and 8 Mg at 3.01 to 3.52 Å", "Mg7": "4 Al (1 at 2.87, 2 at 2.93 and 1 at 3.29 Å), 8 Mg at 3.10 to 3.43 Å and 1 Sn at 3.18 Å", "Mg8": "5 Al at 2.90 to 3.18 Å and 8 Mg (7 at 3.04 to 3.15 and 1 at 3.57 Å)", "Mg9": "7 Mg at 3.01 to 3.64 Å, 8 Al at 3.07 to 3.57 Å and 1 Sn at 3.16 Å", "Al1": "2 Al at 2.72 Å, 1 Sn at 2.80 Å and 9 Mg at 2.86 to 3.43 Å [distorted icosahedron]", "Al2, Al3, Al4 and Al6": "3 Al at 2.67 to 2.78 Å and 8 Mg at 2.87 to 3.21 Å", "Al5": "2 Al at 2.67 and 2.80 Å, 8 Mg at 2.85 to 3.25 Å and 1 Sn at 2.88 Å", "Sn": "3 Al (1 at 2.80 and 2 at 2.88 Å) and 9 Mg at 2.93 to 3.63 Å [distorted icosahedron]"}, "lowest_mixture_of_other_formulas": [{"formula": "Mg3Al2", "space_group": "P4_132", "share_of_atoms": 0.819, "formation_energy_eV_per_atom": -0.018, "structure_is_from": "OQMD"}, {"formula": "Mg2Sn", "space_group": "Fm-3m", "share_of_atoms": 0.103, "formation_energy_eV_per_atom": -0.26, "structure_is_from": "the Materials Project"}, {"formula": "MgAl2", "space_group": "P6_3/mmc", "share_of_atoms": 0.078, "formation_energy_eV_per_atom": -0.012, "structure_is_from": "the Materials Project"}], "energy_above_that_mixture_meV_per_atom": 28}, "structure": {"cell": {"a": 10.534, "b": 14.852, "c": 9.106, "beta": 125.26}, "sites": [["Mg", "2a", 0, 0, 0], ["Mg", "2a", 0.0102, 0, 0.3486], ["Mg", "2a", 0.3116, 0, 0.0592], ["Mg", "2a", 0.3479, 0, 0.6854], ["Mg", "2a", 0.6077, 0, 0.6324], ["Mg", "4b", 0.0202, 0.3021, 0.6637], ["Mg", "4b", 0.0438, 0.3528, 0.3485], ["Mg", "4b", 0.2029, 0.1998, 0.0303], ["Mg", "4b", 0.3371, 0.325, 0.3515], ["Mg", "4b", 0.3475, 0.3416, 0.742], ["Mg", "4b", 0.4443, 0.1603, 0.9427], ["Al", "2a", 0.8291, 0, 0.546], ["Al", "4b", 0.0036, 0.1829, 0.162], ["Al", "4b", 0.1002, 0.0935, 0.713], ["Al", "4b", 0.1902, 0.1827, 0.5316], ["Al", "4b", 0.2338, 0.4059, 0.9761], ["Al", "4b", 0.2811, 0.0907, 0.3446], ["Sn", "2a", 0.6336, 0, 0.1696]], "relaxed_in": "r²SCAN", "before_relaxation": {"source": "a calculated one from the Materials Project", "space_group": "Cm", "cell": {"a": 10.649, "b": 14.997, "c": 9.16, "beta": 125.22}, "sites": [["Mg", "2a", 0, 0, 0], ["Mg", "2a", 0.0106, 0, 0.3481], ["Mg", "2a", 0.311, 0, 0.0579], ["Mg", "2a", 0.3466, 0, 0.6839], ["Mg", "2a", 0.6055, 0, 0.6285], ["Mg", "4b", 0.0207, 0.3019, 0.6621], ["Mg", "4b", 0.0434, 0.3526, 0.3468], ["Mg", "4b", 0.2033, 0.1999, 0.0288], ["Mg", "4b", 0.3376, 0.3252, 0.3498], ["Mg", "4b", 0.3474, 0.3416, 0.7402], ["Mg", "4b", 0.4441, 0.1608, 0.9407], ["Al", "2a", 0.8302, 0, 0.5447], ["Al", "4b", 0.0045, 0.1825, 0.1614], ["Al", "4b", 0.0997, 0.093, 0.7097], ["Al", "4b", 0.1897, 0.182, 0.5295], ["Al", "4b", 0.2353, 0.4059, 0.9756], ["Al", "4b", 0.2801, 0.0905, 0.3439], ["Sn", "2a", 0.6347, 0, 0.1677]]}}, "notes_on_the_results": {"notes": ["No moments survive from a start with parallel spins."]}, "run_times": {"relaxation_and_ground_state": ["The learned potential PET-MAD, first guess at the structure, which DFT may not use (29 atoms): 14 s on 4 vCPUs (Intel Xeon).", "r²SCAN single point, 3 runs (29 atoms): from 49 s (60 k-points, light settings) to 1.7 min (60 k-points, spin-polarised, light settings) on 4 vCPUs, summing to 3.4 min.", "r²SCAN single point (29 atoms, 180 k-points): 36 s on 16 vCPUs (AMD EPYC).", "r²SCAN relaxation (29 atoms, 4×4×4 k-mesh, 4 steps): 59 s on 4 vCPUs (Intel Xeon 6975P-C).", "r²SCAN relaxation (29 atoms, 180 k-points, 4 steps): 89 s on 16 vCPUs (Intel Xeon).", "r²SCAN single point with band energies (29 atoms, 90 k-points, bands at 156 k-points): 43 s on 16 vCPUs (AMD EPYC).", "r²SCAN single point with density of states (29 atoms, 32 k-points, 256-point k-mesh for the density of states): 67 s on 4 vCPUs (AMD EPYC 9R45).", "r²SCAN+SOC single point with density of states (29 atoms, 32 k-points, 256-point k-mesh for the density of states): 7 s on one H100 GPU.", "Together these used 68 vCPU-minutes and 7 s of an H100."]}}